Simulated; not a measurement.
{"formula": "IrPd2Sn4", "space_group": "R-3m", "property": "plasma frequency and Fermi velocity", "method": {"name": "r²SCAN", "program": "The DFT code and BoltzTraP2 26.3.1", "known_error": "In our tests on 28 metals, its plasma frequencies missed the measured ones by 13% in the median and were mostly too high, most of all in the magnets Fe and FeSn, at 1.7 and 2.6 times the measured."}, "notes": ["BoltzTraP2 interpolated the bands from 169 irreducible k-points. The sums over the Fermi surface are at 300 K, without spin–orbit coupling. The plasma frequency is Drude's, unscreened. All electrons are taken to have one mean free path λ, which isn't calculated. Correlations that make electrons heavier are left out."], "structure": {"cell": {"a": 4.214, "c": 28.644}, "sites": [["Ir", "3a", 0, 0, 0], ["Pd", "6c", 0, 0, 0.0966], ["Sn", "6c", 0, 0, 0.1986], ["Sn", "6c", 0, 0, 0.3759]], "relaxed_in": "r²SCAN", "starting_structure": "a calculated one from the Alexandria database"}, "values": {"plasma_frequency_eV": 6.03, "rms_fermi_velocity_1e5_m_per_s": 9.45, "resistivity_times_mean_free_path_1e-16_ohm_m2": 13.0, "lowest_plasma_frequency_eV": 4.23, "highest_plasma_frequency_eV": 6.75, "resistivity_times_mean_free_path_along_best_axis_1e-16_ohm_m2": 10.4, "resistivity_times_mean_free_path_along_worst_axis_1e-16_ohm_m2": 25.4}, "ground_state": {"method": "r²SCAN", "program": "dft", "energy_above_hull_meV_per_atom": 70, "magnetic_order": "none"}, "notes_on_the_results": {"notes": ["The plasma frequency is 6.75 eV in the ab plane and 4.23 along c, with a root mean square of 6.03. On their own k-mesh, these sums have 0.33 states per eV and atom at the Fermi level.", "The resistivity times λ is 10.4 × 10⁻¹⁶ Ω m² in the ab plane and 25.4 along c, with a harmonic mean of 13.0."]}, "run_times": {"this_property": ["r²SCAN single point with band energies, 2 runs (7 atoms, 392 k-points): 15 s (bands at 66 k-points) and 23 s (bands at 169 k-points) on 4 vCPUs (AMD EPYC).", "r²SCAN single point with band energies (7 atoms, 392 k-points, bands at 320 k-points): 10 s on 16 vCPUs (AMD EPYC).", "BoltzTraP2, band interpolation and Boltzmann transport, 2 runs (7 atoms, 6 bands): 9 s (66 irreducible k-points) and 11 s (169 irreducible k-points) on 4 vCPUs (AMD EPYC).", "Together these used 6.5 vCPU-minutes."]}}